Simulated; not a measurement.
{"material": "amorphous Si₈₄Zr₁₆ oxynitride with 57% N", "nominal_atomic_percent": {"N": 34.7, "O": 26.18, "Si": 32.86, "Zr": 6.26}, "how_its_cells_were_made": "The learned potential PET-MAD-S 1.6 cooled 6 melts of about 99 atoms (starting temperature 3500 to 4300 K) at 76 to 94 K/ps, with its pressure corrected to DFT's, to 45% of their starting temperature, and then to 300 K in a few ps. VASP, in r²SCAN+rVV10 without spin, then relaxed each glass's atoms and volume at 0 K. Springs kept the hot anions from pairing. So fast a quench leaves more disorder than a real glass has, and the composition may really crystallise or unmix.", "cell": "Number 5 of 6. One cell's values scatter about the glass's.", "atoms_in_the_cell": {"N": 36, "O": 28, "Si": 34, "Zr": 7}, "structure": {"method": "A learned potential's quench, last relaxed in r²SCAN+rVV10 by our DFT code.", "cubic_cell_side_angstrom": 10.985, "positions_angstrom": {"N": [[5.84, 0.9, 8.8], [10.4, 0.03, 7.34], [5.9, 9.4, 1.77], [1.41, 1.6, 1.24], [0.18, 3.21, 3.37], [10.88, 0.43, 3.72], [5.55, 5.55, 9.3], [5.32, 4.72, 6.7], [1.94, 8.77, 9.06], [6.6, 9.73, 7.27], [10.58, 3.57, 8.3], [8.33, 8.84, 0.56], [8.5, 10.7, 5.33], [7.6, 3.38, 1.98], [0.75, 5.59, 1.77], [5.43, 5.34, 2.0], [10.38, 8.03, 2.36], [4.31, 7.88, 3.11], [10.97, 10.05, 1.05], [7.65, 4.52, 8.23], [1.5, 3.21, 9.88], [2.51, 1.66, 3.85], [9.05, 5.41, 2.32], [1.71, 9.33, 3.24], [10.69, 9.01, 5.26], [6.85, 4.15, 4.34], [2.76, 4.52, 3.39], [3.95, 10.44, 7.1], [1.72, 2.01, 7.15], [1.71, 10.62, 5.78], [9.71, 3.54, 0.11], [6.3, 2.88, 10.16], [10.91, 1.06, 9.99], [0.08, 5.84, 4.16], [8.51, 10.44, 2.48], [4.1, 2.87, 5.55]], "O": [[5.95, 0.88, 5.56], [7.66, 7.93, 9.15], [2.33, 10.44, 0.01], [3.69, 1.66, 10.46], [4.03, 10.06, 4.15], [8.71, 3.34, 6.12], [4.15, 2.9, 8.27], [3.92, 7.87, 10.66], [8.49, 1.41, 8.97], [3.29, 6.03, 1.1], [2.49, 4.54, 7.54], [7.65, 5.27, 10.95], [4.01, 7.4, 7.67], [7.21, 0.38, 0.15], [8.52, 1.84, 3.87], [0.86, 7.13, 7.56], [6.41, 9.37, 4.53], [9.21, 9.95, 9.32], [4.55, 9.82, 9.51], [8.95, 8.49, 6.96], [10.3, 7.67, 9.82], [1.57, 6.28, 10.03], [3.28, 3.68, 0.84], [4.77, 3.15, 2.88], [1.71, 7.97, 0.89], [9.6, 5.68, 6.78], [6.79, 6.95, 6.97], [2.55, 7.9, 5.29]], "Si": [[0.74, 10.1, 4.45], [5.25, 10.44, 8.17], [0.86, 0.29, 0.27], [3.93, 3.83, 6.95], [1.04, 4.66, 3.24], [1.74, 6.36, 0.72], [6.85, 4.46, 9.81], [2.45, 2.51, 0.15], [9.21, 4.23, 7.43], [1.36, 3.35, 8.15], [0.84, 8.85, 1.9], [8.9, 8.53, 9.99], [4.87, 2.14, 9.47], [9.79, 0.4, 8.94], [9.52, 9.33, 1.67], [7.32, 10.14, 1.22], [9.1, 0.38, 3.8], [3.07, 8.62, 3.95], [8.6, 4.37, 1.01], [10.73, 2.94, 10.02], [10.38, 6.35, 2.59], [7.13, 1.37, 9.85], [5.33, 9.29, 3.35], [3.14, 9.32, 10.15], [9.62, 9.84, 6.26], [0.79, 7.53, 9.14], [6.28, 4.02, 2.75], [3.46, 3.06, 3.97], [0.99, 1.75, 3.01], [3.85, 4.65, 2.0], [6.84, 10.48, 5.68], [7.44, 8.28, 7.58], [6.33, 5.57, 7.7], [0.87, 0.69, 6.81]], "Zr": [[6.57, 3.11, 5.89], [3.69, 6.32, 9.14], [8.97, 3.76, 3.77], [3.6, 0.78, 5.53], [2.68, 8.87, 7.07], [5.1, 7.28, 1.34], [10.74, 6.96, 5.85]]}}, "density": {"method": "The volume that VASP's r²SCAN+rVV10 gave after the learned potential's quench.", "known_error": "It was 4% from the measured density (root mean square) in 45 oxide glasses and dense films.", "g_per_cm3": 3.19}, "thermal_conductivity": {"method": "Calculated by the harmonic theory of Allen and Feldman, in r²SCAN+rVV10 without spin, by our plane-wave PAW DFT code. That relaxed the cell's atoms again at its volume, to 0.003 eV/Å, and found its force constants by perturbation theory, at 500 eV and Γ. They were interpolated to 4×4×4 wavevectors, with the long-ranged forces of the Born charges. A mode's diffusivity sums its couplings to the others by the heat flux, and we gave that sum's delta function a Gaussian's standard deviation of 1.5 meV, which is four spacings of the lower half of the modes. The modes have Bose–Einstein statistics, and the structure is frozen at every temperature. Anharmonicity, the long free paths of sound waves, any electrons' heat and a film's interfaces are left out.", "known_error": "It usually reads low, and it failed its check on films. For about 55 bulk oxide glasses at room temperature, it gave a median 0.8 of the measured value, and 0.65 to 1.1 for eight in ten. About a quarter of those were measured as diffusivities, which we multiplied by our own heat capacities. For 19 oxide and nitride films the median was 0.8 too, but that range was 0.5 to 1.6, and it predicted the changes between one laboratory's films no better than assuming none. In–Zn and In–Ga–Zn oxides read 0.45 to 0.75, and no oxide of Hf or Zr could be checked. Other temperatures are nearly unchecked, and the cold values can be much lower still, as Si₃N₄'s was at 100 K.", "at_300_k_w_per_m_k": 1.0, "along_x_y_and_z_at_300_k_w_per_m_k": [1.15, 0.913, 0.947], "by_temperature_w_per_m_k": {"100 K": 0.429, "150 K": 0.639, "200 K": 0.797, "250 K": 0.915, "300 K": 1.0, "400 K": 1.13, "500 K": 1.2, "600 K": 1.25}}, "dielectric_response": {"method": "Perturbation theory in r²SCAN+rVV10 by our DFT code, on a shifted 2×2×2 mesh, with the ions' part from the harmonic modes at Γ. One soft mode can dominate that part in a cell.", "known_error": "These weren't themselves checked against measurements. In 356 oxide cells both constants were a median 2% above those of a method in VASP, whose static constant erred by about 25% against measured oxides. That one was 1.6 to 1.8 times too high for five of nine films with much La or Zr, and only 0.4 to 0.6 of the four highest measured constants, those of Nb₂O₅, SrTa₂O₆, LaLuO₃ and a bismuth borate.", "electronic_dielectric_constant": 3.69, "static_dielectric_constant": 9.42, "mean_born_charges_e": {"N": -2.41, "O": -2.06, "Si": 3.32, "Zr": 4.54}}, "run_times": ["r²SCAN+rVV10 relaxation, perturbation theory with a field and Allen–Feldman sums in our DFT code (105 atoms): 488 s on 16 vCPUs (AMD EPYC)."]}